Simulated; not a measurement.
{"material": "amorphous SiO₂/largely crystalline HfO₂ with an oxide layer of 75% Ta and 25% Sc", "family": "dipole layers between amorphous silica and largely crystalline hafnia", "design": {"dopant": "Sc", "codopant": "Ta", "share": 75}, "added_cations_1e14_per_cm2": {"Sc": 1.81, "Ta": 5.44}, "method": "Learned potentials made this structure. NEP89 quenched the two films, and PET-MAD relaxed them, and then, with every mass set to 25 u, melted the middle of the stack at 5000 K, held it at 3200 K for 4.5 ps, cooled it to 1400 K in 9 ps and then to 100 K, and relaxed it. r²SCAN at 500 eV (PAW, Γ point, dipole correction) then relaxed it for up to 12 steps, towards 0.12 eV/Å. Atoms tagged 0 stayed where the potentials put them, and those tagged 2 moved as one body. The undoped stacks' and crystalline oxides' values were calculated beforehand in the DFT code, with the same PAW files. A threshold shift is the vacuum step of a blank, which is the same stack with a layer of HfO₂, less this stack's.", "check_against_measurements": "This method missed its check: for six elements, differences between mean shifts were 0.32 V off, where 0.25 was allowed and predicting no change gives 0.44. That supports a large change's direction, and not its size. The other quantities are unchecked. Measured with Sc alone, in other stacks: −0.05 V for a whole film of its oxide, with fixed charge taken out (Adachi et al., ECS Transactions 11(4), 157, 2007).", "limits": "There is no silicon channel, gate metal or fixed charge, and the layer was put at the interface by hand. The potentials have no explicit long-range electrostatics. PET-MAD's energies favour large dipoles more than r²SCAN's do, so it probably exaggerates differences between layers. The slab's free faces can set its gap. The melt's height is fixed by an assumed volume for each oxide, which the added thickness mostly repeats.", "note": "This is one small glass. Its step scatters from glass to glass by 0.6 to 1.2 V, depending on the layer, so only the mean of many is a prediction. A state's shares are as the DFT code divides it among the atoms, and another division would give other shares.", "zero_of_the_shifts": "The blank only adds HfO₂ to HfO₂, which should shift nothing, yet its vacuum step lies 0.26 ± 0.05 V from that of the stack with no layer, for an unknown cause. So the zero of these shifts is unsure by about that much, and those from the blank were mostly more negative than the measured ones. This layer's mean shift is negative from the blank and positive from the stack with no layer, so the calculation doesn't show which way it moves a threshold.", "threshold_shift_of_all_cells_V": {"mean": -0.075, "standard_error": 0.071, "cells": 124, "mean_from_the_stack_with_no_layer": 0.193}, "r2SCAN": {"vacuum_step_hafnia_less_silica_eV": -0.809, "slab_gap_eV": 3.783, "highest_filled_state_shares": {"Si": 0.01, "O": 0.95, "Hf": 0.03, "Ta": 0.01, "Sc": 0.0}, "lowest_empty_state_shares": {"Si": 0.0, "O": 0.37, "Hf": 0.05, "Ta": 0.55, "Sc": 0.03}, "threshold_shift_V": -0.735, "largest_force_left_eV_per_angstrom": 0.08, "dopants": {"Sc": {"effective_coordination_number": 4.54, "oxygen_bond_angstrom": 2.08, "share_of_its_oxygens_on_Si": 0.1, "share_of_its_oxygens_on_Hf": 0.5}, "Ta": {"effective_coordination_number": 4.98, "oxygen_bond_angstrom": 1.942, "share_of_its_oxygens_on_Si": 0.2, "share_of_its_oxygens_on_Hf": 0.52}}, "Si_O_Si_bridges": 45, "oxygens_on_one_Si": 6, "O_O_bonds": 0}, "structure_from_the_learned_potentials": {"cell_angstrom": [10.5, 10.5, 29.0], "elements": "Si O Si Si Si O O O O Si O O Si O O O O O Si O O Si O O Si Si O Si O Si O O O O Si O O Si O Si O O O Si Si O Si Si Si O Si O O O Si O O O O O O O O Si O O O O O Si O O Hf O Hf O O O O O O Hf O O O Hf Hf O Hf O O Hf Hf Hf O O Hf O Hf O O Hf Hf Hf O Hf O O O Hf O O Hf Hf Hf O O O O O O Hf O O Hf O O O O O O O O O O Hf O O Hf Hf O O O O O O O O Ta O O O O O O O O O O Ta Sc O Ta O Ta Sc Ta O Ta O", "tags": "00001001110001000001110011011001110110111000011011000011100110111100100022121212221221212222211121112112212222112212212112211122222111111211111111111111111111111111111111", "positions_angstrom": [[8.664, 9.329, 6.017], [10.185, 8.838, 5.956], [7.684, 6.596, 5.87], [7.259, 2.282, 8.296], [8.93, 8.522, 10.952], [2.057, 10.131, 5.938], [5.978, 1.662, 7.502], [2.338, 5.909, 11.064], [4.082, 7.655, 11.599], [2.738, 2.331, 8.907], [9.453, 3.037, 5.024], [3.985, 9.291, 7.414], [4.941, 5.082, 6.044], [10.484, 0.132, 9.272], [10.035, 4.465, 7.272], [1.264, 8.725, 8.002], [8.048, 9.364, 7.537], [1.68, 3.224, 8.07], [7.469, 8.053, 8.337], [3.881, 9.822, 12.608], [3.537, 7.315, 9.164], [10.492, 8.476, 15.594], [6.226, 5.941, 5.527], [8.746, 0.332, 5.407], [5.174, 4.359, 8.991], [3.726, 6.447, 10.522], [8.416, 2.32, 7.181], [9.351, 0.82, 10.257], [4.077, 3.193, 9.157], [5.539, 1.998, 5.957], [4.389, 0.881, 5.686], [2.123, 9.411, 10.51], [10.38, 8.213, 10.261], [8.081, 1.538, 9.519], [3.386, 0.126, 6.728], [2.203, 1.816, 10.341], [0.378, 4.979, 9.687], [2.026, 5.938, 5.891], [8.728, 10.113, 11.138], [3.604, 9.244, 11.143], [6.656, 3.672, 8.943], [6.88, 1.986, 5.034], [7.811, 8.13, 5.269], [4.512, 8.522, 8.715], [0.859, 4.606, 8.187], [10.223, 1.76, 11.259], [1.266, 2.157, 11.628], [1.22, 8.806, 6.38], [0.914, 5.161, 11.215], [4.906, 5.364, 10.269], [9.922, 4.499, 5.644], [8.8, 5.603, 5.248], [1.813, 5.718, 7.492], [5.887, 7.891, 8.196], [9.404, 6.639, 13.27], [1.288, 3.744, 11.842], [4.35, 9.33, 15.301], [4.932, 5.23, 7.647], [3.539, 5.602, 5.425], [10.228, 7.245, 14.533], [1.468, 1.887, 16.438], [0.9, 5.006, 5.127], [4.66, 9.57, 9.958], [0.851, 9.254, 9.474], [7.826, 7.99, 9.892], [8.739, 7.825, 12.376], [4.967, 3.49, 5.733], [1.839, 7.519, 5.638], [10.394, 5.874, 12.228], [8.409, 1.913, 5.61], [7.998, 6.759, 7.485], [3.024, 1.074, 7.971], [6.151, 5.252, 22.451], [7.263, 3.502, 22.16], [4.323, 10.371, 19.816], [9.984, 10.5, 21.963], [0.357, 3.405, 18.377], [7.594, 1.753, 23.974], [3.026, 10.444, 18.183], [4.785, 1.749, 23.926], [9.983, 3.495, 21.958], [3.487, 10.499, 23.549], [0.552, 6.957, 18.53], [2.015, 10.498, 22.157], [7.265, 0.004, 22.161], [1.868, 1.637, 18.548], [0.9, 1.749, 22.44], [9.418, 8.721, 16.788], [0.901, 8.749, 22.442], [2.343, 8.75, 23.972], [2.342, 1.752, 23.966], [8.739, 3.499, 23.547], [0.901, 5.248, 22.441], [1.69, 5.187, 18.601], [5.822, 5.234, 20.302], [0.548, 10.459, 18.316], [6.152, 8.753, 22.449], [5.797, 8.787, 20.285], [9.65, 7.045, 19.906], [0.6, 3.337, 14.544], [4.735, 0.002, 21.966], [1.722, 8.692, 18.395], [5.539, 0.209, 16.172], [8.738, 0.002, 23.549], [7.596, 5.25, 23.976], [7.072, 5.384, 18.598], [10.037, 1.75, 23.919], [4.786, 5.251, 23.925], [2.014, 6.999, 22.158], [6.149, 1.752, 22.45], [8.574, 1.703, 20.121], [9.159, 1.697, 16.378], [3.488, 6.998, 23.55], [3.485, 3.499, 23.549], [9.776, 10.481, 19.86], [9.982, 6.998, 21.959], [4.785, 8.749, 23.922], [3.394, 1.716, 20.006], [2.342, 5.249, 23.971], [6.144, 2.084, 17.01], [5.955, 1.964, 20.127], [8.741, 7.0, 23.55], [7.595, 8.756, 23.976], [0.546, 5.144, 20.332], [4.373, 3.574, 19.784], [3.014, 6.803, 18.0], [4.734, 7.0, 21.966], [10.037, 5.247, 23.916], [4.734, 3.5, 21.967], [2.014, 3.501, 22.154], [10.037, 8.745, 23.918], [6.12, 3.764, 14.834], [8.24, 7.029, 18.457], [5.859, 7.223, 14.018], [0.66, 1.702, 20.288], [7.092, 8.688, 18.577], [2.95, 7.155, 14.149], [7.263, 7.003, 22.166], [9.594, 3.508, 19.94], [4.395, 6.943, 19.784], [5.711, 0.035, 18.347], [0.604, 8.792, 20.282], [5.385, 4.145, 18.05], [3.239, 8.624, 19.881], [6.933, 9.23, 16.61], [3.178, 3.979, 15.067], [3.247, 5.238, 20.049], [8.56, 8.856, 20.069], [7.162, 1.726, 18.665], [8.008, 3.445, 18.418], [10.043, 9.893, 14.816], [7.111, 0.489, 14.968], [8.181, 5.72, 13.826], [1.465, 8.272, 16.274], [8.249, 0.147, 18.229], [5.768, 7.067, 18.364], [1.938, 1.562, 12.992], [1.253, 5.11, 16.613], [8.541, 5.239, 20.095], [4.314, 8.273, 13.802], [10.375, 3.298, 16.371], [3.002, 3.423, 18.163], [4.818, 3.531, 16.214], [7.472, 5.56, 16.514], [6.584, 5.624, 14.95], [2.701, 6.27, 15.965], [8.61, 10.443, 16.02], [4.08, 1.752, 15.6], [2.164, 2.408, 14.747], [4.788, 5.569, 15.928]]}, "structure_after_r2SCAN": {"cell_angstrom": [10.5, 10.5, 29.0], "elements": "Si O Si Si Si O O O O Si O O Si O O O O O Si O O Si O O Si Si O Si O Si O O O O Si O O Si O Si O O O Si Si O Si Si Si O Si O O O Si O O O O O O O O Si O O O O O Si O O Hf O Hf O O O O O O Hf O O O Hf Hf O Hf O O Hf Hf Hf O O Hf O Hf O O Hf Hf Hf O Hf O O O Hf O O Hf Hf Hf O O O O O O Hf O O Hf O O O O O O O O O O Hf O O Hf Hf O O O O O O O O Ta O O O O O O O O O O Ta Sc O Ta O Ta Sc Ta O Ta O", "tags": "00001001110001000001110011011001110110111000011011000011100110111100100022121212221221212222211121112112212222112212212112211122222111111211111111111111111111111111111111", "positions_angstrom": [[8.664, 9.329, 6.017], [10.185, 8.838, 5.956], [7.684, 6.596, 5.87], [7.259, 2.282, 8.296], [8.912, 8.528, 10.942], [2.057, 10.131, 5.938], [5.978, 1.662, 7.502], [2.302, 5.911, 11.008], [4.034, 7.651, 11.56], [2.736, 2.329, 8.904], [9.453, 3.037, 5.024], [3.985, 9.291, 7.414], [4.941, 5.082, 6.044], [10.445, 0.119, 9.252], [10.035, 4.465, 7.272], [1.264, 8.725, 8.002], [8.048, 9.364, 7.537], [1.68, 3.224, 8.07], [7.469, 8.053, 8.337], [3.802, 9.805, 12.596], [3.531, 7.311, 9.132], [10.197, 8.46, 15.451], [6.226, 5.941, 5.527], [8.746, 0.332, 5.407], [5.171, 4.355, 8.99], [3.699, 6.442, 10.489], [8.416, 2.32, 7.181], [9.316, 0.815, 10.236], [4.078, 3.183, 9.154], [5.539, 1.998, 5.957], [4.389, 0.881, 5.686], [2.1, 9.415, 10.477], [10.358, 8.21, 10.251], [8.031, 1.499, 9.506], [3.386, 0.126, 6.728], [2.186, 1.789, 10.318], [0.351, 4.953, 9.676], [2.026, 5.938, 5.891], [8.735, 10.117, 11.155], [3.572, 9.25, 11.124], [6.657, 3.676, 8.933], [6.88, 1.986, 5.034], [7.811, 8.13, 5.269], [4.512, 8.522, 8.715], [0.859, 4.606, 8.187], [10.167, 1.834, 11.165], [1.214, 2.145, 11.574], [1.22, 8.806, 6.38], [0.899, 5.136, 11.195], [4.889, 5.362, 10.264], [9.922, 4.499, 5.644], [8.8, 5.603, 5.248], [1.813, 5.718, 7.492], [5.887, 7.891, 8.196], [9.287, 6.55, 13.181], [1.34, 3.729, 11.806], [4.034, 9.224, 15.264], [4.932, 5.23, 7.647], [3.539, 5.602, 5.425], [10.052, 7.159, 14.466], [1.116, 1.895, 16.296], [0.9, 5.006, 5.127], [4.65, 9.569, 9.956], [0.824, 9.253, 9.462], [7.806, 8.011, 9.886], [8.673, 7.777, 12.321], [4.967, 3.49, 5.733], [1.839, 7.519, 5.638], [10.339, 5.812, 12.182], [8.409, 1.913, 5.61], [7.998, 6.759, 7.485], [3.024, 1.074, 7.971], [5.582, 5.238, 22.263], [6.694, 3.488, 21.973], [3.841, 10.374, 19.62], [9.415, 10.485, 21.775], [-0.205, 3.418, 18.157], [7.025, 1.739, 23.787], [2.548, 10.468, 18.025], [4.216, 1.735, 23.739], [9.414, 3.481, 21.771], [2.918, 10.485, 23.362], [0.109, 6.97, 18.363], [1.446, 10.484, 21.97], [6.696, -0.01, 21.973], [1.37, 1.635, 18.425], [0.331, 1.735, 22.252], [9.1, 8.7, 16.621], [0.332, 8.735, 22.255], [1.774, 8.736, 23.785], [1.773, 1.738, 23.778], [8.17, 3.485, 23.36], [0.332, 5.234, 22.253], [1.195, 5.172, 18.45], [5.292, 5.198, 20.086], [0.067, 10.46, 18.143], [5.583, 8.739, 22.261], [5.274, 8.781, 20.083], [9.158, 7.036, 19.7], [0.346, 3.349, 14.345], [4.166, -0.012, 21.779], [1.236, 8.726, 18.225], [5.235, 0.186, 15.937], [8.169, -0.013, 23.362], [7.027, 5.236, 23.789], [6.589, 5.363, 18.407], [9.468, 1.736, 23.731], [4.217, 5.236, 23.738], [1.444, 6.985, 21.971], [5.58, 1.738, 22.262], [8.026, 1.667, 19.986], [8.859, 1.667, 16.081], [2.919, 6.984, 23.363], [2.916, 3.485, 23.362], [9.262, 10.473, 19.671], [9.413, 6.984, 21.771], [4.216, 8.735, 23.735], [2.867, 1.68, 19.887], [1.773, 5.235, 23.784], [5.901, 2.043, 16.718], [5.397, 1.896, 19.963], [8.172, 6.985, 23.363], [7.026, 8.741, 23.788], [-0.008, 5.13, 20.14], [3.829, 3.561, 19.636], [2.612, 6.691, 17.819], [4.165, 6.986, 21.778], [9.468, 5.233, 23.728], [4.165, 3.485, 21.78], [1.445, 3.487, 21.966], [9.468, 8.73, 23.731], [5.896, 3.726, 14.517], [7.764, 7.011, 18.234], [5.724, 7.214, 13.934], [0.097, 1.719, 20.1], [6.603, 8.654, 18.392], [2.755, 7.063, 14.015], [6.694, 6.989, 21.978], [9.059, 3.496, 19.746], [3.888, 6.921, 19.59], [5.257, 0.052, 18.13], [0.069, 8.795, 20.102], [4.874, 4.017, 17.834], [2.737, 8.609, 19.673], [6.597, 9.218, 16.443], [2.883, 3.983, 15.056], [2.724, 5.251, 19.932], [8.038, 8.849, 19.858], [6.661, 1.679, 18.532], [7.468, 3.406, 18.306], [9.736, 9.831, 14.62], [6.799, 0.373, 14.708], [8.05, 5.627, 13.674], [1.165, 8.31, 16.143], [7.831, 0.193, 18.011], [5.299, 7.038, 18.173], [1.763, 1.466, 12.938], [0.839, 5.1, 16.431], [8.01, 5.246, 19.903], [4.128, 8.194, 13.75], [9.998, 3.333, 16.133], [2.392, 3.431, 18.172], [4.625, 3.496, 15.94], [7.244, 5.35, 16.359], [6.416, 5.552, 14.761], [2.37, 6.182, 15.827], [8.295, 10.42, 15.81], [3.795, 1.735, 15.365], [1.877, 2.393, 14.66], [4.631, 5.518, 15.704]]}, "run_times": ["melt and quench of 2 cells with the learned potential PET-MAD, 64 runs (170 atoms): 2,195 to 5,505 s each on 4 vCPUs (AMD EPYC, Intel Xeon).", "r²SCAN relaxation, 126 runs (170 atoms): 146 to 971 s each on 16 vCPUs (AMD EPYC, Intel Xeon).", "HSE06 single point, 4 runs (170 atoms): 446 to 531 s each on 16 vCPUs (AMD EPYC)."]}